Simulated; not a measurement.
{"material": "amorphous SiO₂/largely crystalline HfO₂ with an oxide layer of 50% Ce and 50% W", "family": "dipole layers between amorphous silica and largely crystalline hafnia", "design": {"dopant": "Ce", "codopant": "W", "share": 50}, "added_cations_1e14_per_cm2": {"Ce": 3.63, "W": 3.63}, "method": "Learned potentials made this structure. NEP89 quenched the two films, and PET-MAD relaxed them, and then, with every mass set to 25 u, melted the middle of the stack at 5000 K, held it at 3200 K for 4.5 ps, cooled it to 1400 K in 9 ps and then to 100 K, and relaxed it. r²SCAN at 500 eV (PAW, Γ point, dipole correction) then relaxed it for up to 12 steps, towards 0.12 eV/Å. Atoms tagged 0 stayed where the potentials put them, and those tagged 2 moved as one body. The undoped stacks' and crystalline oxides' values were calculated beforehand in the DFT code, with the same PAW files. A threshold shift is the vacuum step of a blank, which is the same stack with a layer of HfO₂, less this stack's.", "check_against_measurements": "This method missed its check: for six elements, differences between mean shifts were 0.32 V off, where 0.25 was allowed and predicting no change gives 0.44. That supports a large change's direction, and not its size. The other quantities are unchecked. No measured shift was compared for Ce. No measured shift was compared for W.", "limits": "There is no silicon channel, gate metal or fixed charge, and the layer was put at the interface by hand. The potentials have no explicit long-range electrostatics. PET-MAD's energies favour large dipoles more than r²SCAN's do, so it probably exaggerates differences between layers. The slab's free faces can set its gap. The melt's height is fixed by an assumed volume for each oxide, which the added thickness mostly repeats.", "note": "This is one small glass. Its step scatters from glass to glass by 0.6 to 1.2 V, depending on the layer, so only the mean of many is a prediction. A state's shares are as the DFT code divides it among the atoms, and another division would give other shares.", "zero_of_the_shifts": "The blank only adds HfO₂ to HfO₂, which should shift nothing, yet its vacuum step lies 0.26 ± 0.05 V from that of the stack with no layer, for an unknown cause. So the zero of these shifts is unsure by about that much, and those from the blank were mostly more negative than the measured ones.", "threshold_shift_of_all_cells_V": {"mean": -0.465, "standard_error": 0.059, "cells": 124, "mean_from_the_stack_with_no_layer": -0.196}, "r2SCAN": {"vacuum_step_hafnia_less_silica_eV": -1.017, "slab_gap_eV": 1.387, "highest_filled_state_shares": {"O": 0.94, "Si": 0.0, "Hf": 0.04, "W": 0.0, "Ce": 0.01}, "lowest_empty_state_shares": {"O": 0.05, "Si": 0.0, "Hf": 0.0, "W": 0.0, "Ce": 0.95}, "threshold_shift_V": -0.658, "largest_force_left_eV_per_angstrom": 0.099, "dopants": {"Ce": {"effective_coordination_number": 5.46, "oxygen_bond_angstrom": 2.263, "share_of_its_oxygens_on_Si": 0.12, "share_of_its_oxygens_on_Hf": 0.84}, "W": {"effective_coordination_number": 4.86, "oxygen_bond_angstrom": 1.869, "share_of_its_oxygens_on_Si": 0.05, "share_of_its_oxygens_on_Hf": 0.71}}, "Si_O_Si_bridges": 46, "oxygens_on_one_Si": 4, "O_O_bonds": 0}, "structure_from_the_learned_potentials": {"cell_angstrom": [10.5, 10.5, 31.0], "elements": "O O O Si O O O Si Si Si O O O O Si O O O O O O O O O O Si Si O O O Si Si O Si O O Si O O O Si Si Si O Si O O Si O O O O O O O O Si O Si O O Si Si O Si O Si Si O Si O O O Hf O O Hf O O Hf O O O Hf O O Hf Hf Hf O O Hf Hf O O O Hf Hf O O O O O O O Hf O Hf Hf Hf O O O O O O O Hf O O Hf O O Hf O Hf O O O Hf Hf O Hf O O O O O O O O Hf Hf O O O O O O O O W O Ce Ce O O O O O O O O O W O W O O Ce W Ce", "tags": "1001110110101101100000101001101011100010000010100111001000101100001101112212211111121222211122112122221221111212122211112211211111112121122221211111111111111111111111111111", "positions_angstrom": [[9.018, 9.937, 12.189], [8.244, 7.063, 5.498], [1.873, 1.411, 7.317], [2.501, 5.648, 12.023], [2.127, 6.787, 13.081], [2.251, 6.237, 10.519], [1.326, 9.439, 7.586], [7.076, 6.683, 11.096], [9.592, 2.501, 9.966], [7.905, 9.722, 8.794], [6.559, 10.416, 12.396], [9.821, 8.393, 6.776], [8.326, 7.411, 11.784], [9.771, 6.626, 16.084], [4.308, 3.884, 6.707], [2.501, 1.452, 11.715], [5.162, 3.574, 10.744], [9.495, 9.501, 9.123], [7.973, 9.884, 5.583], [5.726, 4.216, 5.983], [7.394, 2.097, 5.851], [3.8, 10.243, 7.812], [4.485, 10.337, 16.817], [7.485, 3.846, 7.9], [7.475, 6.064, 9.626], [7.238, 3.66, 6.287], [0.405, 1.994, 7.067], [0.279, 2.473, 11.044], [6.665, 5.388, 11.985], [1.698, 5.361, 8.053], [5.438, 9.174, 12.007], [2.68, 9.256, 8.434], [2.529, 3.667, 10.171], [2.721, 10.352, 11.363], [8.424, 1.563, 10.684], [7.784, 0.582, 7.913], [1.443, 4.853, 6.523], [3.001, 4.612, 6.012], [4.095, 5.504, 12.151], [8.394, 4.509, 5.508], [8.338, 4.94, 8.758], [3.43, 1.327, 7.707], [1.965, 6.646, 8.993], [0.536, 7.417, 9.05], [8.924, 8.441, 12.884], [4.382, 4.26, 8.31], [9.121, 4.05, 9.852], [0.031, 8.687, 8.179], [7.431, 8.528, 7.755], [2.204, 9.84, 9.901], [4.294, 9.997, 11.247], [4.99, 8.797, 13.511], [0.649, 3.451, 6.43], [0.347, 5.81, 5.72], [7.143, 9.888, 10.155], [4.195, 2.248, 6.62], [9.213, 5.822, 6.035], [9.158, 5.789, 7.662], [5.33, 4.503, 12.073], [9.852, 1.128, 6.187], [2.034, 9.456, 12.516], [1.784, 2.896, 11.397], [8.248, 0.815, 6.359], [3.086, 7.684, 8.374], [8.273, 8.459, 6.34], [10.147, 2.132, 8.462], [1.453, 8.224, 13.402], [4.021, 3.406, 9.626], [3.798, 1.894, 9.179], [7.849, 0.203, 11.394], [10.416, 7.961, 13.046], [5.89, 7.829, 11.174], [9.281, 1.03, 23.226], [5.358, 9.867, 23.927], [5.022, 9.523, 21.764], [4.084, 2.724, 25.124], [5.557, 6.187, 23.614], [1.292, 5.765, 17.735], [9.662, 7.931, 22.833], [1.35, 9.811, 19.463], [7.761, 2.59, 20.549], [3.292, 6.33, 19.364], [5.507, 4.282, 19.507], [2.977, 7.75, 24.871], [6.199, 8.27, 16.393], [1.189, 4.4, 23.431], [5.451, 2.654, 23.584], [7.911, 0.987, 24.762], [0.52, 6.396, 23.414], [3.121, 6.986, 16.485], [7.582, 4.277, 18.251], [4.089, 4.331, 21.0], [2.737, 4.403, 24.733], [3.538, 9.705, 25.319], [9.099, 3.836, 22.975], [2.156, 4.123, 20.461], [0.119, 2.598, 23.691], [1.214, 6.072, 19.986], [6.156, 8.136, 24.416], [7.006, 5.975, 25.111], [3.943, 4.307, 23.088], [6.471, 4.373, 23.207], [10.274, 4.49, 19.402], [8.871, 9.508, 24.724], [1.283, 8.345, 23.961], [6.752, 2.352, 18.731], [3.262, 9.283, 19.989], [3.327, 5.19, 17.462], [3.981, 7.719, 21.152], [8.132, 7.609, 24.285], [7.9, 10.197, 16.278], [9.28, 2.657, 25.244], [8.365, 2.21, 17.201], [1.606, 2.733, 25.296], [1.707, 6.158, 25.175], [1.261, 0.741, 23.756], [4.946, 1.229, 19.144], [9.049, 4.146, 20.989], [8.085, 9.65, 21.323], [7.672, 5.615, 20.457], [10.368, 9.837, 23.162], [4.011, 7.777, 23.212], [7.333, 7.055, 22.558], [4.148, 0.668, 20.929], [6.295, 0.044, 25.502], [8.939, 0.841, 20.618], [8.107, 8.447, 14.298], [0.349, 7.881, 19.654], [0.432, 3.085, 17.455], [1.25, 2.636, 19.329], [1.063, 7.627, 16.654], [2.142, 6.836, 21.672], [8.043, 4.301, 24.609], [2.239, 1.129, 20.487], [6.574, 0.926, 23.197], [10.418, 0.892, 16.008], [10.194, 5.856, 21.513], [6.805, 2.74, 25.092], [9.436, 6.033, 24.621], [3.961, 0.928, 23.248], [4.162, 6.015, 25.133], [8.315, 8.038, 16.365], [2.836, 1.123, 24.895], [4.854, 2.529, 21.481], [3.055, 3.245, 18.174], [9.834, 9.032, 17.281], [2.071, 8.848, 17.83], [5.456, 2.573, 17.105], [4.986, 6.033, 21.591], [5.792, 7.465, 19.606], [6.048, 1.566, 14.834], [9.249, 0.583, 17.19], [10.358, 2.455, 21.06], [9.562, 4.493, 17.207], [4.325, 8.254, 17.723], [10.302, 0.765, 18.928], [1.808, 4.188, 12.423], [3.355, 1.951, 15.681], [5.262, 5.972, 17.584], [4.19, 4.428, 15.752], [7.902, 6.795, 18.037], [1.508, 8.516, 14.969], [2.182, 0.899, 18.048], [0.133, 10.042, 21.207], [5.582, 3.338, 15.234], [7.044, 4.206, 15.492], [6.541, 5.854, 18.918], [7.784, 0.576, 18.975], [5.353, 3.582, 13.382], [6.023, 9.955, 14.969], [3.726, 1.51, 17.304], [8.616, 7.73, 20.86]]}, "structure_after_r2SCAN": {"cell_angstrom": [10.5, 10.5, 31.0], "elements": "O O O Si O O O Si Si Si O O O O Si O O O O O O O O O O Si Si O O O Si Si O Si O O Si O O O Si Si Si O Si O O Si O O O O O O O O Si O Si O O Si Si O Si O Si Si O Si O O O Hf O O Hf O O Hf O O O Hf O O Hf Hf Hf O O Hf Hf O O O Hf Hf O O O O O O O Hf O Hf Hf Hf O O O O O O O Hf O O Hf O O Hf O Hf O O O Hf Hf O Hf O O O O O O O O Hf Hf O O O O O O O O W O Ce Ce O O O O O O O O O W O W O O Ce W Ce", "tags": "1001110110101101100000101001101011100010000010100111001000101100001101112212211111121222211122112122221221111212122211112211211111112121122221211111111111111111111111111111", "positions_angstrom": [[9.227, 9.864, 12.086], [8.244, 7.063, 5.498], [1.873, 1.411, 7.317], [2.655, 5.591, 11.979], [2.456, 6.753, 13.067], [2.28, 6.237, 10.52], [1.326, 9.439, 7.586], [7.205, 6.679, 11.123], [9.676, 2.535, 9.972], [7.905, 9.722, 8.794], [6.793, 10.433, 12.443], [9.821, 8.393, 6.776], [8.531, 7.341, 11.742], [10.37, 6.607, 16.11], [4.308, 3.884, 6.707], [2.606, 1.448, 11.735], [5.398, 3.492, 10.65], [9.495, 9.501, 9.123], [7.973, 9.884, 5.583], [5.726, 4.216, 5.983], [7.394, 2.097, 5.851], [3.8, 10.243, 7.812], [5.189, 10.397, 16.841], [7.485, 3.846, 7.9], [7.494, 6.076, 9.62], [7.238, 3.66, 6.287], [0.405, 1.994, 7.067], [0.421, 2.537, 10.979], [6.812, 5.37, 11.988], [1.698, 5.361, 8.053], [5.619, 9.222, 12.102], [2.68, 9.256, 8.434], [2.732, 3.713, 10.291], [2.894, 10.36, 11.379], [8.568, 1.567, 10.726], [7.784, 0.582, 7.913], [1.443, 4.853, 6.523], [3.001, 4.612, 6.012], [4.24, 5.337, 12.021], [8.394, 4.509, 5.508], [8.338, 4.94, 8.758], [3.43, 1.327, 7.707], [1.965, 6.646, 8.993], [0.536, 7.417, 9.05], [9.222, 8.368, 12.783], [4.382, 4.26, 8.31], [9.146, 4.063, 9.848], [0.031, 8.687, 8.179], [7.431, 8.528, 7.755], [2.328, 9.838, 9.935], [4.483, 10.042, 11.311], [5.274, 8.908, 13.643], [0.649, 3.451, 6.43], [0.347, 5.81, 5.72], [7.208, 9.919, 10.183], [4.195, 2.248, 6.62], [9.213, 5.822, 6.035], [9.158, 5.789, 7.662], [5.531, 4.403, 12.007], [9.852, 1.128, 6.187], [2.273, 9.443, 12.541], [1.909, 2.903, 11.437], [8.248, 0.815, 6.359], [3.086, 7.684, 8.374], [8.273, 8.459, 6.34], [10.147, 2.132, 8.462], [1.732, 8.165, 13.367], [4.157, 3.379, 9.632], [3.798, 1.894, 9.179], [8.031, 0.18, 11.384], [10.725, 7.89, 12.892], [6.06, 7.856, 11.294], [10.082, 1.056, 23.189], [6.159, 9.893, 23.889], [5.796, 9.55, 21.71], [4.885, 2.75, 25.087], [6.358, 6.214, 23.577], [1.967, 5.788, 17.663], [10.454, 7.96, 22.794], [2.128, 9.879, 19.45], [8.549, 2.645, 20.457], [3.99, 6.429, 19.27], [6.31, 4.29, 19.495], [3.778, 7.776, 24.833], [6.814, 8.324, 16.415], [1.99, 4.426, 23.394], [6.252, 2.68, 23.547], [8.712, 1.014, 24.725], [1.321, 6.423, 23.377], [3.76, 7.092, 16.442], [8.328, 4.371, 18.12], [4.876, 4.333, 20.981], [3.538, 4.429, 24.696], [4.339, 9.731, 25.282], [9.895, 3.854, 22.929], [2.942, 4.171, 20.442], [0.92, 2.625, 23.654], [1.974, 6.106, 19.952], [6.958, 8.162, 24.378], [7.807, 6.001, 25.074], [4.745, 4.334, 23.051], [7.273, 4.399, 23.17], [11.034, 4.534, 19.357], [9.672, 9.535, 24.687], [2.084, 8.371, 23.924], [7.513, 2.436, 18.655], [4.053, 9.318, 19.911], [4.003, 5.26, 17.351], [4.755, 7.749, 21.111], [8.933, 7.635, 24.248], [8.571, 10.215, 16.2], [10.081, 2.684, 25.206], [9.114, 2.236, 17.148], [2.407, 2.759, 25.259], [2.509, 6.185, 25.138], [2.062, 0.768, 23.718], [5.7, 1.31, 19.092], [9.814, 4.19, 20.949], [8.88, 9.682, 21.282], [8.459, 5.664, 20.374], [11.17, 9.864, 23.125], [4.812, 7.804, 23.175], [8.13, 7.053, 22.522], [4.933, 0.704, 20.905], [7.096, 0.071, 25.464], [9.698, 0.874, 20.552], [8.522, 8.4, 14.253], [1.109, 7.899, 19.564], [1.231, 3.085, 17.451], [2.029, 2.68, 19.329], [1.66, 7.676, 16.707], [2.905, 6.887, 21.629], [8.844, 4.327, 24.572], [3.024, 1.17, 20.504], [7.376, 0.952, 23.16], [11.11, 0.86, 15.962], [10.97, 5.885, 21.476], [7.606, 2.766, 25.055], [10.237, 6.06, 24.584], [4.762, 0.954, 23.211], [4.963, 6.042, 25.096], [8.922, 8.055, 16.326], [3.638, 1.15, 24.857], [5.66, 2.546, 21.447], [3.842, 3.335, 18.166], [10.449, 9.024, 17.262], [2.736, 8.984, 17.746], [6.198, 2.673, 17.036], [5.749, 6.051, 21.537], [6.488, 7.492, 19.57], [6.783, 1.614, 14.781], [9.935, 0.57, 17.145], [11.126, 2.484, 20.988], [10.363, 4.495, 17.14], [4.974, 8.318, 17.724], [11.037, 0.738, 18.866], [1.886, 4.189, 12.474], [4.154, 1.992, 15.668], [5.947, 5.972, 17.548], [4.768, 4.476, 15.674], [8.548, 6.927, 18.031], [1.793, 8.457, 14.933], [2.949, 0.996, 18.072], [0.915, 10.068, 21.169], [6.132, 3.342, 15.108], [7.546, 4.3, 15.205], [7.241, 5.888, 18.865], [8.509, 0.613, 18.924], [5.627, 3.448, 13.289], [6.603, 9.999, 14.955], [4.497, 1.611, 17.331], [9.392, 7.741, 20.822]]}, "run_times": ["melt and quench of 2 cells with the learned potential PET-MAD, 64 runs (172 atoms): 3,196 to 5,453 s each on 4 vCPUs (AMD EPYC).", "r²SCAN relaxation, 128 runs (172 atoms): 432 to 8,788 s each on 16 vCPUs (AMD EPYC, Intel Xeon).", "HSE06 single point, 4 runs (172 atoms): 599 to 1,943 s each on 16 vCPUs (AMD EPYC, Intel Xeon)."]}